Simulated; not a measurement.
{"formula": "CsI", "space_group": "Pm-3m", "property": "the electronic and static permittivities, Born charges and optical vibrations at Γ", "method": {"name": "the dielectric response, starting from the crystal as relaxed in revPBE+D3", "program": "our DFT code", "run_in": "revPBE+D3", "as_run": ["Our DFT code calculated the response to a field and the vibrations at Γ by perturbation theory in revPBE+D3, for the relaxed crystal. The k-mesh may be coarse for the vibrations. It wasn't refined further, since a small error in their forces would change the static permittivity by under 4%."], "by_quantity": ["birefringence: revPBE+D3, of the electrons alone, at long wavelengths; in size", "refractive index: revPBE+D3, of the electrons alone, at long wavelengths"], "in_general": "Perturbation theory gives the electronic permittivity and, except in most magnets, the Born charges. Where it can't take the ground state's functional, another stands in. Harmonic vibrations give the ions' part. Against measurements, r²SCAN's electronic permittivity was typically 5% off (HSE06's 2%), at worst 31% high or 66% low, and the top frequency 3%. Across 120 crystals, r²SCAN's static permittivity was typically 4% off below 20, and 21% above. Our DFT code gives the electrons' response and force constants. A repeat uses VASP. Our own scripts take slopes where runs give only forces or Berry phases, impose symmetry and sum rules, find the modes, and apply Gonze and Lee's formulas."}, "notes": ["Our DFT code calculated the response to a field and the vibrations at Γ by perturbation theory in revPBE+D3, for the relaxed crystal. The k-mesh may be coarse for the vibrations. It wasn't refined further, since a small error in their forces would change the static permittivity by under 4%."], "structure": {"cell": {"a": 4.614}, "sites": [["Cs", "1a", 0, 0, 0], ["I", "1b", 0.5, 0.5, 0.5]], "relaxed_in": "revPBE+D3", "starting_structure": "a measured one from the Crystallography Open Database"}, "values": {"electronic_permittivity": 3.22, "static_permittivity": 7.9, "refractive_index": 1.795, "birefringence": 0, "lowest_optical_vibration_at_Γ_in_cm⁻¹": 54, "highest_vibration_at_Γ_without_the_longitudinal_shift_in_cm⁻¹": 54, "highest_vibration_at_Γ_with_the_longitudinal_shift_in_cm⁻¹": 85}, "notes_on_the_results": {"notes": ["Electronic permittivity ε∞, with the ions held: 3.22. Well below the gap and above the vibrations, the mean gives a refractive index of 1.795.", "Born charges in e, as means over directions: Cs +1.33, I −1.33.", "Static permittivity, with the ions free and the cell held: 7.87. The ions' part comes from the vibration at 54 cm⁻¹, whose kinetic energy is 51% I and 49% Cs.", "Optical vibrations at Γ, without the longitudinal shift, in cm⁻¹: 54* (×3). Those marked * are infrared-active. With the field that a long polar wave brings, the highest frequency in any direction is 85 cm⁻¹."]}, "run_times": {"this_calculation": ["Our DFT code, revPBE+D3 DFPT Γ-point phonons, permittivity and Born charges with their ground state (2 atoms, 5×5×5 k-mesh, 6×6×6 k-mesh for the field's response in a reduced basis): 9 s on 4 vCPUs (Intel Xeon)."]}}